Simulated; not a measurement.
{"formula": "HfVSi2O7", "space_group": "C2", "property": "phonon spectrum", "method": {"name": "harmonic phonons by finite displacements in r²SCAN+U", "program": "The DFT code for the forces and phonopy 4.13 for the dynamical matrices, with our own scripts for the force constants, their interpolation and the sums", "known_error": "In our tests of r²SCAN on magnetic insulators, mostly with a U, the highest optical frequency at Γ, without any longitudinal shift, was typically 1% from the measured one and at worst 35% (17 crystals), and the entropy, which lacks the spins' part, up to 22% too low (4). Those tests had phonopy's usual interpolation, and not this one, which hasn't been tested against measurement. It's least sure for the softest sound waves, which it can make too stiff or too soft, and so for the displacements, above all in layers, chains or molecules."}, "notes": ["The force constants are from frozen waves at 6 distinct wavevectors, on a superlattice that is at least 9 Å across.", "The LO–TO splitting is from Born charges and ε∞ found by perturbation theory with PBEsol+U, on the crystal as relaxed in PBEsol+U, with a U of 2.4 eV on V, so the longitudinal modes and the highest frequency are less sure than the rest.", "The optical frequencies at Γ are without the shift of the longitudinal modes.", "On a superlattice under 10 Å across the displacements may be off by 5% or more, since it has few of the long waves on which they rest.", "The sums over the modes are given whether or not the crystal survives to each temperature, and leave out anharmonicity, thermal expansion and the spins' part.", "An instability between the calculated wavevectors could be missed, as could a weak one to a uniform strain.", "The Debye temperature is that of a Debye spectrum with the same mean frequency, and can lie far from the usual one, which rests on the sound waves.", "Wavevectors q are in the reciprocal axes of the conventional cell. After ≡ comes the shortest equivalent one.", "The values leave out spin–orbit coupling.", "The remaining notes are on the crystal's structure and ground state.", "In our tests on oxides, the gap in r²SCAN with a U missed measured ones by 0.5 eV on average, and was about as often too wide as too narrow.", "r²SCAN+U can choose the wrong magnetic order, or give one to a crystal that really has none."], "structure": {"cell": {"a": 6.549, "b": 8.505, "c": 4.71, "beta": 102.14}, "sites": [["Hf", "2a", 0, 0, 0], ["V", "2a", 0, 0.3754, 0], ["Si", "4c", 0.2219, 0.6847, 0.4091], ["O", "2b", 0, 0.6733, 0.5], ["O", "4c", 0.1119, 0.1847, 0.2809], ["O", "4c", 0.2226, 0.8441, 0.2149], ["O", "4c", 0.2504, 0.0303, 0.7838]], "relaxed_in": "r²SCAN+U (U = 1 eV on V)", "starting_structure": "a calculated one from the Open Quantum Materials Database"}, "values": {"has_imaginary_modes": false, "highest_frequency_cm-1": 1246, "optical_frequencies_at_gamma_cm-1": [140, 143, 161, 182, 189, 211, 229, 236, 304, 307, 354, 370, 386, 393, 419, 436, 466, 492, 493, 516, 555, 567, 694, 856, 887, 902, 924, 931, 957, 1186], "highest_longitudinal_frequency_at_gamma_cm-1": 1246, "frequencies_at_zone_boundary_cm-1": {"q = (1, 0, 1/2) ≡ (0, 1, 1/2)": [63, 86, 115, 135, 153, 157, 194, 204, 213, 220, 236, 294, 310, 338, 352, 366, 400, 427, 438, 483, 489, 493, 532, 565, 567, 703, 860, 889, 916, 939, 947, 988, 1190], "q = (1/2, 1/2, 0)": [73, 98, 126, 145, 157, 166, 185, 196, 217, 241, 250, 276, 304, 344, 351, 391, 415, 436, 450, 469, 483, 492, 541, 568, 602, 675, 861, 896, 924, 934, 951, 984, 1218], "q = (1/2, 1/2, 1/2)": [91, 96, 126, 147, 151, 164, 197, 204, 216, 240, 248, 282, 301, 316, 359, 389, 415, 430, 443, 471, 482, 527, 531, 566, 573, 673, 851, 890, 912, 935, 948, 1015, 1201], "q = (0, 0, 1/2)": [103, 110, 119, 154, 154, 195, 198, 202, 231, 235, 267, 275, 305, 346, 359, 381, 389, 415, 450, 479, 494, 499, 516, 534, 583, 693, 878, 899, 912, 918, 929, 1062, 1198], "q = (1, 0, 0) ≡ (0, 1, 0)": [103, 125, 147, 147, 155, 169, 189, 216, 240, 248, 265, 275, 276, 363, 364, 380, 401, 427, 442, 469, 486, 489, 522, 526, 593, 710, 863, 882, 921, 931, 953, 1021, 1192]}, "dispersion_cm-1": {"(ζ, 0, 0)": {"ζ = 0": [0, 0, 0, 140, 149, 161, 182, 190, 211, 236, 251, 305, 307, 354, 384, 386, 393, 421, 436, 492, 493, 516, 518, 567, 624, 694, 858, 887, 919, 931, 956, 957, 1233], "ζ = 1/2*": [96, 101, 113, 142, 156, 169, 186, 203, 212, 229, 241, 285, 309, 352, 354, 388, 422, 432, 454, 472, 480, 491, 528, 570, 601, 686, 865, 887, 921, 942, 945, 982, 1222], "ζ = 1": [103, 125, 147, 147, 155, 169, 189, 216, 240, 248, 265, 275, 276, 363, 364, 380, 401, 427, 442, 469, 486, 489, 522, 526, 593, 710, 863, 882, 921, 931, 953, 1021, 1192]}, "(0, ζ, 0)": {"ζ = 0": [0, 0, 0, 143, 144, 161, 189, 190, 211, 229, 241, 304, 308, 370, 376, 393, 396, 419, 447, 466, 493, 493, 533, 555, 587, 696, 856, 902, 924, 931, 957, 1008, 1186], "ζ = 1/2*": [67, 87, 112, 148, 156, 167, 193, 200, 214, 235, 248, 291, 296, 368, 369, 388, 403, 418, 442, 471, 490, 491, 529, 540, 589, 704, 860, 896, 919, 935, 950, 1015, 1189], "ζ = 1": [103, 125, 147, 147, 155, 169, 189, 216, 240, 248, 265, 275, 276, 363, 364, 380, 401, 427, 442, 469, 486, 489, 522, 526, 593, 710, 863, 882, 921, 931, 953, 1021, 1192]}, "(0, 0, ζ)": {"ζ = 0": [0, 0, 0, 140, 148, 162, 182, 189, 211, 232, 236, 307, 354, 363, 370, 386, 400, 421, 436, 466, 492, 498, 516, 555, 567, 694, 863, 887, 924, 931, 957, 1040, 1197], "ζ = 1/4*": [74, 75, 112, 133, 153, 171, 193, 200, 210, 228, 249, 298, 340, 354, 365, 383, 393, 419, 443, 471, 492, 505, 513, 539, 578, 694, 870, 891, 920, 926, 941, 1052, 1197], "ζ = 1/2": [103, 110, 119, 154, 154, 195, 198, 202, 231, 235, 267, 275, 305, 346, 359, 381, 389, 415, 450, 479, 494, 499, 516, 534, 583, 693, 878, 899, 912, 918, 929, 1062, 1198]}}, "density_of_states": {"bin_width_cm-1": 100, "percent_of_modes": [5, 17, 15, 12, 16, 11, 3, 1, 6, 10, 2, 1, 2]}, "mean_frequency_cm-1": 467, "mean_frequency_by_element_cm-1": {"Hf": 161, "V": 229, "Si": 595, "O": 507}, "debye_temperature_of_the_mean_frequency_K": 895, "widest_gap_cm-1": 136, "branch_groups": [{"branches": 25, "range_cm-1": [0, 632], "kinetic_energy_percent": {"O": 62, "Si": 14, "Hf": 12, "V": 12}}, {"branches": 1, "range_cm-1": [666, 710], "kinetic_energy_percent": {"Si": 58, "O": 41}}, {"branches": 6, "range_cm-1": [846, 1063], "kinetic_energy_percent": {"O": 69, "Si": 30}}, {"branches": 1, "range_cm-1": [1186, 1246], "kinetic_energy_percent": {"O": 83, "Si": 16}}], "zero_point_energy_meV_per_atom": 86.8, "vibrational_free_energy_meV_per_atom": {"50 K": 87, "100 K": 86, "200 K": 79, "298 K": 65, "600 K": -8, "1000 K": -156}, "vibrational_entropy_J_per_K_mol_atoms": {"50 K": 0.8, "100 K": 3.5, "200 K": 10.0, "298 K": 15.9, "600 K": 29.6, "1000 K": 41.3}, "isochoric_heat_capacity_J_per_K_mol_atoms": {"50 K": 2.1, "100 K": 6.3, "200 K": 12.8, "298 K": 16.7, "600 K": 21.9, "1000 K": 23.7}, "isochoric_specific_heat_at_298_K_J_per_g_K": 0.462, "mean_on_site_force_constant_N_per_m": {"Hf": 393, "V": 182, "Si": 732, "O": 325}, "rms_displacement_along_one_axis_at_298_K_Å": {"Hf": 0.057, "V": 0.068, "Si": 0.06, "O": 0.084}, "rms_displacement_along_one_axis_at_0_K_Å": {"Hf": 0.028, "V": 0.041, "Si": 0.039, "O": 0.056}, "rms_displacement_by_axis_at_298_K_Å": {"Hf": {"a": 0.058, "b": 0.056, "c": 0.058}, "V": {"a": 0.07, "b": 0.063, "c": 0.073}, "Si": {"a": 0.058, "b": 0.065, "c": 0.057}, "O": {"a": 0.079, "b": 0.089, "c": 0.083}}}, "ground_state": {"method": "r²SCAN+U", "program": "dft", "energy_above_hull_meV_per_atom": 48, "magnetic_order": "antiferromagnetic"}, "notes_on_the_results": {"notes": ["For the interpolation, each force constant, apart from the dipoles' part, which is summed by Ewald's method, is shared among its pair's periodic images, with weights that fall as the seventh power of their distance, and the shares are then adjusted to meet Born and Huang's conditions of rotational invariance and zero stress. That leaves the modes at the superlattice's own wavevectors as they were calculated.", "The zone's boundary is listed only where a wave doubles the cell. The softest mode there has 50% of its kinetic energy on O and 34% on Hf. O moves furthest.", "The forces are those of its calculated antiferromagnetic order at 0 K.", "The dispersion's lines are in the reciprocal axes of the conventional cell, and run from Γ up to the wave that doubles the primitive cell. A point with * is interpolated, which is least sure for the lowest branches, and can make a real mode imaginary, or an imaginary one real. At ζ = 0 the longitudinal modes have their shift for that direction. On a superlattice under 10 Å across, a low mode with * can be off by half or more, as one was in our test of HfVGe."]}, "run_times": {"this_property": ["r²SCAN+U single point, 155 runs (spin-polarised): from 19 s (22 atoms, 4×4×4 k-mesh) to 75 s (44 atoms, 32 k-points) on 16 vCPUs (AMD EPYC), summing to 1.8 h.", "PBEsol+U single point (22 atoms, 36 k-points, spin-polarised): 25 s on 4 vCPUs (AMD EPYC).", "PBEsol+U single point (22 atoms, 144 k-points, spin-polarised): 27 s on 16 vCPUs (AMD EPYC).", "PBEsol+U relaxation (22 atoms, 36 k-points, spin-polarised, 5 steps): 18 s on 16 vCPUs (AMD EPYC).", "PBEsol+U single point with band energies, 2 runs (22 atoms, 144 k-points, spin-polarised): 21 s (bands at 15 k-points) and 42 s (bands at 107 k-points) on 16 vCPUs (AMD EPYC).", "PBEsol+U DFPT permittivity and Born charges with their ground state (22 atoms, 60 k-points, further k-points of its own for the field's response, spin-polarised): 66 s on 16 vCPUs (AMD EPYC).", "phonopy, phonon spectrum and thermal properties from given force constants (11 atoms): 4 s on 4 vCPUs (AMD EPYC).", "phonopy, phonon spectrum and thermal properties from given force constants (11 atoms): 21 s on 1 vCPU (Intel Xeon).", "phonopy, phonon density of states from given force constants (11 atoms): 8 s on 1 vCPU (Intel Xeon).", "phonopy, phonon dispersion from given force constants (11 atoms): 1 s on 1 vCPU (Intel Xeon).", "Together these used 30 vCPU-hours."]}}